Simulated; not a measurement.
{"formula": "Fe3Sn", "space_group": "I4/mmm", "property": "relaxed structure and formation energy", "method": {"name": "r²SCAN", "program": "dft", "known_error": "On magnetic metals in our tests, it missed measured formation enthalpies by 0.08 eV per atom and volumes by 2% on average. Its competing phases and elements may have used any of our builds. Put on one zero, their energies agreed within 0.13 meV per atom in nine of ten, but about one magnetic run in fifty ended in another state."}, "notes": ["The values with spin–orbit coupling rest on a further run, with no atom moved and the spins started along c. All the others leave it out.", "The hull is built from a list of measured and predicted phases of these elements, in the same method. Most of those were relaxed by a learned potential and then loosely by DFT, which in a few left the potential's cell as it was.", "In our tests the cohesive energies of 22 transition metals missed by 0.4 eV per atom on average, and a compound carries its elements' errors in proportion.", "The states at the Fermi level are averaged over about 0.1 eV.", "A label such as Fe1 counts that element's sites, in the structure's order.", "The formation energy is relative to ferromagnetic bcc Fe and grey Sn.", "r²SCAN puts the magnetic metals Cr, Fe and Co too low in energy beside many of their compounds, so one that has been made can seem unstable, most of all where that element is among its competing phases. In our tests, the formation energies of CoSb, Co₂P, Zr₂Co, HfCo₂, FeGe, FeSi and Cr₃Si lay about 0.1 to 0.2 eV per atom above measured ones, but those of Pt's alloys with Cr or Fe (CrPt₃, FePt, FePt₃ and Fe₃Pt) lay about as far below. r²SCAN puts grey tin, the reference for Sn, about 0.1 eV per atom too far below white tin, the metal (against the real difference in Mehl et al., arXiv:2010.07168). So a metal's formation energy can be about 0.1 eV too high for each Sn atom, as our fit to measured intermetallics also finds, with a wide scatter. That changes its energy above the hull only where elemental Sn is a competing phase.", "r²SCAN can give a metal moments that are too large, or that the real one lacks, and can choose the wrong order."], "structure": {"cell": {"a": 3.99, "c": 6.988}, "sites": [["Fe", "2a", 0, 0, 0], ["Fe", "4d", 0, 0.5, 0.25], ["Sn", "2b", 0, 0, 0.5]], "relaxed_in": "r²SCAN", "before_relaxation": {"source": "a calculated one from the Open Quantum Materials Database", "space_group": "I4/mmm", "cell": {"a": 3.791, "c": 7.549}, "sites": [["Fe", "2a", 0, 0, 0], ["Fe", "4d", 0, 0.5, 0.25], ["Sn", "2b", 0, 0, 0.5]]}}, "values": {"formation_energy_eV_per_atom": 0.119, "energy_above_hull_meV_per_atom": 119, "cohesive_energy_eV_per_atom": 4.2, "band_gap_eV": 0.0, "states_at_fermi_level_per_eV_per_atom": 0.58, "unenhanced_sommerfeld_coefficient_mJ_per_K2_per_mol_of_atoms": 1.37, "density_g_per_cm3": 8.55, "volume_Å3_per_atom": 13.9, "magnetic_order": "ferromagnetic", "kind_of_order_is_decided_in_this_method": true, "net_moment_μB_per_formula_unit": 7.86, "formation_energy_with_spin_orbit_eV_per_atom": 0.119, "band_gap_with_spin_orbit_eV": 0.0, "states_at_fermi_level_with_spin_orbit_per_eV_per_atom": 0.59, "dimensions_of_bonding": 3, "is_polar": false, "nearest_neighbours_Å": {"Fe–Fe": 2.65, "Fe–Sn": 2.65}, "neighbours": {"Fe1": "8 Fe at 2.65 Å and 4 Sn at 2.82 Å [cuboctahedron]", "Fe2": "8 Fe (4 at 2.65 and 4 at 2.82 Å) and 4 Sn at 2.65 Å [cuboctahedron]", "Sn": "12 Fe (8 at 2.65 and 4 at 2.82 Å) [cuboctahedron]"}, "shortest_distances_of_other_pairs_Å": {"Sn–Sn": 3.99}, "lowest_mixture_of_other_formulas": [{"formula": "Fe", "share_of_atoms": 0.75}, {"formula": "Sn", "share_of_atoms": 0.25}], "energy_above_that_mixture_meV_per_atom": 119}, "measured": ["Measured on Fe3Sn (P63/mmc): net moment 1.7 μB/atom (at 2 K, by SQUID magnetometry, on a single crystal).", "Measured on Fe3Sn (P63/mmc): saturation moment per atom 1.7 μB (single crystal, 2 K, SQUID magnetometry).", "Measured on Fe3Sn (P63/mmc): volume 13.98 Å³/atom (diffraction)."], "notes_on_the_results": {"notes": ["DFT reaches this structure both by itself and after a learned potential has taken the relaxation's first steps. No distortion of lower symmetry was looked for, except any that an order of spins or orbitals brings, so the crystal may be unstable against one.", "Another structure of this formula, a measured one (COD 1538363) in space group P6_3/mmc, lies 54 meV per atom below the crystal. That structure has a formation energy of 0.064 eV per atom and 14.2 Å³ per atom, and is listed with 8 atoms in its primitive cell. On its own mesh of k-points, that structure's gap is zero in r²SCAN."]}, "run_times": {"relaxation_and_ground_state": ["The learned potential PET-OMat, first guess at the structure, which DFT may not use (4 atoms): 8 s on 4 vCPUs (Intel Xeon).", "r²SCAN single point, 16 runs: from 6 s (4 atoms, 144 k-points, spin-polarised) to 28 s (8 atoms, 300 k-points, spin-polarised, light settings) on 4 vCPUs (AMD EPYC), summing to 4.0 min.", "r²SCAN single point, 4 runs (spin-polarised): from 15 s (8 atoms, 972 k-points) to 23 s (8 atoms, 770 k-points) on 16 vCPUs, summing to 81 s.", "r²SCAN relaxation, 4 runs (4 atoms, spin-polarised): from 9 s (245 k-points, 4 steps) to 31 s (800 k-points, 6 steps) on 4 vCPUs (AMD EPYC), summing to 85 s.", "r²SCAN relaxation, 6 runs (spin-polarised): from 12 s (8 atoms, 384 k-points, 5 steps) to 27 s (16 atoms, 168 k-points, 11 steps) on 16 vCPUs, summing to 1.7 min.", "r²SCAN single point, 2 runs (4 atoms, 600 k-points, spin-polarised, light settings): 12 to 21 s each on 4 vCPUs (AMD EPYC).", "r²SCAN single point with band energies (4 atoms, 3,888 k-points, bands at 336 k-points, spin-polarised): 17 s on 16 vCPUs (Intel Xeon).", "r²SCAN single point with density of states (4 atoms, 15×15×15 k-mesh, spin-polarised): 12 s on 16 vCPUs (AMD EPYC).", "r²SCAN+SOC single point with density of states (4 atoms, 15×15×15 k-mesh): 22 s on 16 vCPUs (Intel Xeon).", "Together these used 88 vCPU-minutes."]}}